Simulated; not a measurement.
{"formula": "ZrTeS2", "space_group": "P2_1/m", "property": "spin–orbit splittings at the band edges", "method": {"name": "r²SCAN with spin–orbit coupling", "program": "dft", "known_error": "In our tests on 11 semiconductors with no atom heavier than tellurium, r²SCAN's split-off energies were typically 5% under the measured ones (in Carrier and Wei, arXiv:cond-mat/0403409), while its gaps are usually too narrow, and its spin splittings have had only one test against measurement (Sakano et al., arXiv:1205.3005)."}, "notes": ["The bands, and so the gap, were made self-consistent with spin–orbit coupling, with no atom moved.", "The crystal has an inversion, which with time reversal keeps every level twofold, so no band's spins are split.", "Coordinates of k are in the reciprocal axes of the conventional cell."], "caution": "The crystal's structure or ground state is in some doubt; see the notes after the results.", "values": {"r²SCAN_gap_without_the_coupling_eV": 0.16, "r²SCAN_gap_with_the_coupling_eV": 0.21, "valence_top_at": "near k = (0.17, 0, −0.1)", "conduction_bottom_at": "near k = (0.5, 0.04, −0.5)", "valence_spin_splitting_meV": 0, "valence_spin_splitting_coefficient_α_eV_Å": 0, "conduction_spin_splitting_meV": 0, "conduction_spin_splitting_coefficient_α_eV_Å": 0}, "structure": {"cell": {"a": 5.141, "b": 3.771, "c": 9.831, "beta": 101.83}, "sites": [["Zr", "2e", 0.1925, 0.25, 0.356], ["Te", "2e", 0.6502, 0.25, 0.8487], ["S", "2e", 0.0954, 0.25, 0.7888], ["S", "2e", 0.7281, 0.25, 0.4548]], "relaxed_in": "r²SCAN+rVV10", "starting_structure": "a calculated one from the Open Quantum Materials Database"}, "ground_state": {"method": "r²SCAN+rVV10", "program": "dft", "energy_above_hull_meV_per_atom": 68, "magnetic_order": "none"}, "notes_on_the_results": {"notes": ["Without the coupling, neither edge is a threefold level that lies clear of the other bands, so no split-off energy is given.", "The remaining notes are on the crystal's structure and ground state.", "In r²SCAN+rVV10, a gap as narrow as this crystal's is often half the real one, or less."]}, "run_times": {"this_property": ["r²SCAN single point, 2 runs (8 atoms): 5 s (50 k-points) and 12 s (216 k-points) on 4 vCPUs (AMD EPYC).", "r²SCAN single point with band energies (8 atoms, 126 k-points, bands at 215 k-points): 7 s on 16 vCPUs (AMD EPYC).", "r²SCAN single point with band energies (8 atoms, 126 k-points, bands at 37 k-points): 14 s on 4 vCPUs (AMD EPYC).", "r²SCAN+SOC single point with band energies (8 atoms, 105 k-points, with a search for the band edges over many further k-points): 13 s on 16 vCPUs (AMD EPYC).", "Together these used 7.4 vCPU-minutes."]}}